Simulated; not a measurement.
{"formula": "Ti4Pt2Zn5", "space_group": "P2/m", "property": "Bader charges", "method": {"name": "r²SCAN, with Bader's analysis of the density", "program": "our DFT code", "known_error": "In our tests on over 100 crystals, our DFT code's and VASP's mean charges of an element differed by 0.01 e in the median, and by about 0.3 e at most, in perchlorates, where our DFT code's match a calculation with all the electrons."}, "notes": ["Sites are numbered by element in the order of the structure's list, and are given only where an element's atoms differ by 0.05 e or more.", "A Bader charge is not an oxidation state: in a salt it's usually smaller, and in an alloy it also counts how the atoms share the space.", "Our own script averages the atoms' charges, and gives any maximum of the density on a bond between two like atoms of a non-metal or metalloid to those atoms.", "Electrons between the atoms, as in an electride, count as an atom's unless the density has a maximum there.", "The values leave out spin–orbit coupling.", "The remaining notes are on the crystal's structure and ground state.", "r²SCAN can give a metal moments that are too large, or that the real one lacks, and can choose the wrong order."], "structure": {"cell": {"a": 6.757, "b": 2.789, "c": 9.071, "beta": 93.5}, "sites": [["Ti", "2m", 0.2243, 0, 0.5465], ["Ti", "2m", 0.3532, 0, 0.1065], ["Pt", "2n", 0.4389, 0.5, 0.3531], ["Zn", "1b", 0, 0.5, 0], ["Zn", "2n", 0.0587, 0.5, 0.2892], ["Zn", "2n", 0.2892, 0.5, 0.8368]], "relaxed_in": "r²SCAN", "starting_structure": "a calculated one from the Alexandria database"}, "values": {"mean_charges_e": {"Ti": 1.2, "Pt": -1.36, "Zn": -0.42}, "charges_of_unlike_sites_e": {"Ti1": 1.25, "Ti2": 1.16, "Zn1": -0.47, "Zn2": -0.4, "Zn3": -0.41}, "mean_basin_volumes_Å3": {"Ti": 11.5, "Pt": 20.5, "Zn": 16.7}}, "ground_state": {"method": "r²SCAN", "program": "our DFT code", "energy_above_hull_meV_per_atom": 107, "magnetic_order": "ferrimagnetic"}, "run_times": {"this_property": ["Our DFT code, r²SCAN single point with Bader charges (11 atoms, 576 k-points, spin-polarised): 49 s on 16 vCPUs (AMD EPYC)."]}}